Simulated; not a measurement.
{"material": "LaGa₀.₅Sc₀.₅O₃/BiAl₀.₂₅Sc₀.₇₅O₃ on SrTiO₃(001)", "family": "junctions of perovskite oxides", "design": {"substrate": "SrTiO3", "face": "001", "first": "LaGa0.5Sc0.5O3", "second": "BiAl0.25Sc0.75O3"}, "junction": "LaGa₀.₅Sc₀.₅O₃/BiAl₀.₂₅Sc₀.₇₅O₃ on SrTiO₃(001)", "structure": "perovskite", "substrate": "SrTiO₃", "face": "(001)", "method": {"program": "dft", "version": "0.2.0 for most permittivities and relaxations of superlattices", "settings": "PAW at 520 eV. Each layer is relaxed in r²SCAN as a strained bulk crystal. Its band edges are those of a dielectric-dependent hybrid, which is PBE0 with its share of exact exchange set once to the inverse of the layer's electronic permittivity in r²SCAN. r²SCAN adds the shifts from a finer k-mesh and from spin–orbit coupling. The potentials at the atoms of an r²SCAN superlattice line up the two layers, whose middles are held while the interfaces relax, and the barriers are the mean of its two interfaces'."}, "check_against_measurements": {"summary": "The barrier for holes was compared with five measured junctions (Schafranek et al., 2011; Treske et al., 2015; Baniecki et al., 2017; Kim et al., 2019; Hoffmann et al., 2026), which are too few for a verdict. Two of the five are photoemission values that their authors think 0.3 and 0.4 eV too small, and two more junctions were left out since laboratories disagree. Its mean error was 0.58 eV in a value, more than the measured values' mean size of 0.34 eV, and 0.43 eV in a change between two junctions, which beats predicting no change (0.73 eV) only through one of the five. Two barriers calculated as 1.1 eV were measured as 0.16 and 0.30 eV, and one calculated as −0.54 eV as 0.15 eV. HSE06, which hadn't been chosen beforehand, did better on the same five, with 0.37 eV in a value and 0.16 eV in a change. The barrier for electrons did worse than predicting no change, with a mean error of 1.2 eV on six junctions, whose values were derived from valence offsets and gaps, or from tunnelling fits that their authors call underestimates (Kim et al., 2017 and 2019; Cho et al., 2021). Alloys and the gaps are unchecked.", "properties": {"barrier for holes": {"bar": "missed, with too few cases, an error in a change of 0.43 eV, against a bar of 0.35 and 0.73 for predicting no change, and an error in a value of 0.58 eV, against a bar of 0.17", "least_change_taken_as_resolved": "0.75 eV"}}, "failed": {"barrier for electrons": "an error in a change of 0.83 eV, against a bar of 0.13 and 0.27 for predicting no change"}}, "warnings": "An alloy is one small ordered cell, the interfaces are undoped, and the atoms don't vibrate. Whether a layer could be grown, or would relax its strain, separate or take another structure, is untested. Each bulk layer keeps a centre of inversion, so a ferroelectric is calculated unpolarised. The superlattice's free planes can polarise. In five junctions with a titanate, barring their moves in the plane changed the r²SCAN line-up by up to 0.05 eV. Relaxed in the DFT code's r²SCAN, eleven alloys' lattice constants lay from 0.1% below to 0.8% above the interpolated ones, so an alloy's strains can be out by that much. Two B cations in equal amounts are in rock-salt order, whose gap may be far from a random alloy's. The layers share an AO plane at one interface and a BO₂ plane at the other, and the barriers are the mean of the two. Those planes leave no charge even where the cations' valences differ, so any electron gas is left out.", "definitions": "The barrier for electrons is the second layer's conduction edge less the first's, and that for holes is the first's valence edge less the second's. Of the four methods, the last is the result, and the only one that the check against measurements speaks of. The substrate only sets the lattice in the plane. Strain is positive under tension, against a lattice that in an alloy is interpolated linearly between calculated ones.", "barriers_from_the_first_layer_into_the_second_eV": {"r²SCAN": {"electrons": -0.974, "holes": -0.69}, "HSE06": {"electrons": -1.507, "holes": -0.932}, "dielectric-dependent hybrid": {"electrons": -1.62, "holes": -1.139}, "that hybrid with spin–orbit coupling": {"electrons": -2.197, "holes": -1.103}}, "calculated_alignment": "straddling (type I)", "layers": [{"material": "LaGa₀.₅Sc₀.₅O₃", "is_an_ordered_model_of_an_alloy": true, "strains_along_the_cell_vectors_in_the_plane_percent": [-1.73, -1.73], "principal_strains_in_the_plane_percent": [-1.73, -1.73], "strain_along_the_growth_percent": 1.63, "mean_bonds_A": {"Ga–O": 1.982, "Sc–O": 2.071}, "mean_B_O_B_angles_degrees": {"in the plane": 153.6, "across the plane": 155.1}, "electronic_permittivity_r2scan": 4.63, "share_of_exact_exchange": 0.216, "orbitals_of_the_edges_r2scan": {"valence": {"O 2p": 0.953, "Ga 3d": 0.009, "La 5p": 0.021, "La 5d": 0.012}, "conduction": {"O 2s": 0.009, "O 2p": 0.023, "Sc 3d": 0.285, "La 5d": 0.18, "La 4f": 0.498}}, "gap_eV": {"r²SCAN": 4.88, "HSE06": 6.302, "dielectric-dependent hybrid": 6.707, "that hybrid with spin–orbit coupling": 6.711}, "structure_before_relaxing_A": {"symbols": ["O", "O", "O", "O", "O", "O", "O", "O", "O", "O", "O", "O", "Ga", "Sc", "Sc", "Ga", "La", "La", "La", "La"], "cell": [[5.524, 0.0, 0.0], [0.0, 5.524, 0.0], [0.0, 0.0, 8.032458]], "positions": [[1.2429, 1.5191, -0.200819], [4.0049, 1.2429, 0.200819], [1.5191, 4.2811, -0.200819], [4.2811, 4.0049, 0.200819], [0.27619, 0.0, 2.008114], [2.48581, 2.762, 2.008114], [1.2429, 1.5191, 4.217048], [4.0049, 1.2429, 3.81541], [1.5191, 4.2811, 4.217048], [4.2811, 4.0049, 3.81541], [-0.27619, 0.0, 6.024343], [3.03819, 2.762, 6.024343], [0.0, 0.0, 0.0], [2.762, 2.762, 0.0], [0.0, 0.0, 4.016229], [2.762, 2.762, 4.016229], [2.762, 0.0, 2.008114], [0.0, 2.762, 2.008114], [2.762, 0.0, 6.024343], [0.0, 2.762, 6.024343]]}, "structure_after_relaxing_A": {"symbols": ["O", "O", "O", "O", "O", "O", "O", "O", "O", "O", "O", "O", "Ga", "Sc", "Sc", "Ga", "La", "La", "La", "La"], "cell": [[5.524, 0.0, 0.0], [0.0, 5.524, 0.0], [0.052144, 0.0, 8.078818]], "positions": [[1.181517, 1.560957, 7.733944], [3.978687, 1.138809, 0.351303], [1.597457, 4.385191, 7.727514], [4.394627, 3.963043, 0.344874], [0.450951, 0.084477, 1.984826], [2.337121, 2.846477, 2.054583], [1.24276, 1.623191, 4.390712], [3.917445, 1.201043, 3.694535], [1.658699, 4.322957, 4.384283], [4.333385, 3.900809, 3.688106], [5.125193, -0.084477, 6.093992], [3.239023, 2.677523, 6.024235], [-0.0, -0.0, -0.0], [2.762, 2.762, 0.0], [0.026072, -0.0, 4.039409], [2.788072, 2.762, 4.039409], [2.822509, -0.169903, 2.030172], [-0.034437, 2.592097, 2.009237], [2.753635, 0.169903, 6.048646], [0.086581, 2.931903, 6.069581]]}}, {"material": "BiAl₀.₂₅Sc₀.₇₅O₃", "is_an_ordered_model_of_an_alloy": true, "strains_along_the_cell_vectors_in_the_plane_percent": [-1.53, -1.53], "principal_strains_in_the_plane_percent": [-1.53, -1.53], "strain_along_the_growth_percent": 1.58, "mean_bonds_A": {"Al–O": 1.95, "Sc–O": 2.095}, "mean_B_O_B_angles_degrees": {"in the plane": 146.3, "across the plane": 148.6}, "electronic_permittivity_r2scan": 6.11, "share_of_exact_exchange": 0.164, "orbitals_of_the_edges_r2scan": {"valence": {"O 2s": 0.006, "O 2p": 0.805, "Sc 4s": 0.005, "Sc 3d": 0.016, "Bi 6s": 0.157, "Bi 6p": 0.009}, "conduction": {"O 2s": 0.132, "O 2p": 0.142, "Sc 4s": 0.008, "Sc 3d": 0.157, "Bi 6p": 0.556}}, "gap_eV": {"r²SCAN": 3.216, "HSE06": 3.863, "dielectric-dependent hybrid": 3.949, "that hybrid with spin–orbit coupling": 3.411}, "structure_before_relaxing_A": {"symbols": ["O", "O", "O", "O", "O", "O", "O", "O", "O", "O", "O", "O", "Al", "Sc", "Sc", "Sc", "Bi", "Bi", "Bi", "Bi"], "cell": [[5.524, 0.0, 0.0], [0.0, 5.524, 0.0], [0.0, 0.0, 8.007883]], "positions": [[1.2429, 1.5191, -0.20019], [4.0049, 1.2429, 0.20019], [1.5191, 4.2811, -0.20019], [4.2811, 4.0049, 0.20019], [0.276209, 0.0, 2.001971], [2.485791, 2.762, 2.001971], [1.2429, 1.5191, 4.204132], [4.0049, 1.2429, 3.803751], [1.5191, 4.2811, 4.204132], [4.2811, 4.0049, 3.803751], [-0.276209, 0.0, 6.005912], [3.038209, 2.762, 6.005912], [0.0, 0.0, 0.0], [2.762, 2.762, 0.0], [0.0, 0.0, 4.003941], [2.762, 2.762, 4.003941], [2.762, 0.0, 2.001971], [0.0, 2.762, 2.001971], [2.762, 0.0, 6.005912], [0.0, 2.762, 6.005912]]}, "structure_after_relaxing_A": {"symbols": ["O", "O", "O", "O", "O", "O", "O", "O", "O", "O", "O", "O", "Al", "Sc", "Sc", "Sc", "Bi", "Bi", "Bi", "Bi"], "cell": [[5.524, 0.0, 0.0], [0.0, 5.524, 0.0], [0.006441, -0.007114, 8.059178]], "positions": [[1.032216, 1.573348, 7.69623], [3.955299, 1.072652, 0.400566], [1.575143, 4.444234, 7.658613], [4.498226, 3.943538, 0.362948], [0.545267, 0.133527, 1.908484], [2.204282, 2.882708, 1.997671], [1.03955, 1.705474, 4.466692], [3.791584, 1.031686, 3.603299], [1.738858, 4.485201, 4.455879], [4.490891, 3.811413, 3.592487], [4.985175, -0.140641, 6.150694], [3.32616, 2.634179, 6.061507], [0.0, 0.0, 0.0], [2.762, 2.762, 0.0], [0.003221, -0.003557, 4.029589], [2.765221, 2.758443, 4.029589], [2.821538, -0.188702, 1.977989], [-0.036983, 2.54461, 1.945373], [2.708904, 0.181589, 6.081189], [0.043425, 2.972277, 6.113805]]}}], "superlattice": {"thicknesses_A": {"BiAl₀.₂₅Sc₀.₇₅O₃": 22.2, "LaGa₀.₅Sc₀.₅O₃": 26.3}, "atoms_held": [1, 3, 6, 8, 11, 14, 17, 20, 23, 26, 29, 31, 34, 36, 39, 42, 45, 48, 51, 53, 56, 59, 63, 66, 70, 73, 76, 79, 82, 85, 89, 92, 95, 98, 102, 105, 108, 111, 115, 118], "structure_before_relaxing_A": {"symbols": ["O", "O", "O", "O", "O", "O", "O", "O", "O", "O", "O", "O", "O", "O", "O", "O", "O", "O", "O", "O", "O", "O", "O", "O", "O", "O", "O", "O", "O", "O", "O", "O", "O", "Al", "Al", "Al", "Sc", "Sc", "Sc", "Sc", "Sc", "Sc", "Sc", "Sc", "Bi", "Bi", "Bi", "Bi", "Bi", "Bi", "Bi", "Bi", "Bi", "Bi", "Bi", "O", "O", "O", "O", "O", "O", "O", "O", "O", "O", "O", "O", "O", "O", "O", "O", "O", "O", "O", "O", "O", "O", "O", "O", "O", "O", "O", "O", "O", "O", "O", "O", "O", "O", "O", "O", "O", "O", "O", "Ga", "Ga", "Ga", "Sc", "Sc", "Sc", "Sc", "Sc", "Sc", "Sc", "Ga", "Ga", "Ga", "La", "La", "La", "La", "La", "La", "La", "La", "La", "La", "La", "La", "La"], "cell": [[5.524, 0.0, 0.0], [0.0, 5.524, 0.0], [0.187181, -0.019563, 48.418898]], "positions": [[1.212955, 1.560898, 48.05595], [1.032216, 1.573348, 7.69623], [1.038657, 1.566234, 15.755408], [3.96174, 1.065538, 8.459744], [3.968181, 1.058424, 16.518922], [1.755882, 4.431784, 48.018333], [1.575143, 4.444234, 7.658613], [1.581584, 4.43712, 15.717791], [4.504667, 3.936424, 8.422126], [4.511108, 3.92931, 16.481304], [0.545267, 0.133527, 1.908484], [0.551708, 0.126413, 9.967662], [0.558149, 0.119299, 18.02684], [2.204282, 2.882708, 1.997671], [2.210723, 2.875594, 10.056849], [2.217164, 2.86848, 18.116027], [1.03955, 1.705474, 4.466692], [1.045991, 1.69836, 12.52587], [1.052432, 1.691246, 20.585048], [3.791584, 1.031686, 3.603299], [3.798025, 1.024572, 11.662477], [3.804466, 1.017458, 19.721655], [1.738858, 4.485201, 4.455879], [1.745299, 4.478087, 12.515057], [1.75174, 4.470973, 20.574235], [4.490891, 3.811413, 3.592487], [4.497332, 3.804299, 11.651665], [4.503773, 3.797185, 19.710843], [4.985175, 5.383359, 6.150694], [4.991616, 5.376245, 14.209872], [3.32616, 2.634179, 6.061507], [3.332601, 2.627065, 14.120685], [3.339042, 2.619951, 22.179863], [-0.0, -0.0, -0.0], [5.530441, 5.516886, 8.059178], [5.536882, 5.509772, 16.118356], [2.768441, 2.754886, 8.059178], [2.774882, 2.747772, 16.118356], [5.527221, 5.520443, 4.029589], [5.533662, 5.513329, 12.088767], [5.540103, 5.506215, 20.147945], [2.765221, 2.758443, 4.029589], [2.771662, 2.751329, 12.088767], [2.778103, 2.744215, 20.147945], [2.821538, 5.335298, 1.977989], [2.827979, 5.328184, 10.037167], [2.83442, 5.32107, 18.096345], [5.487017, 2.54461, 1.945373], [5.493458, 2.537496, 10.004551], [5.499899, 2.530382, 18.063729], [2.708904, 0.181589, 6.081189], [2.715345, 0.174475, 14.140367], [0.043425, 2.972277, 6.113805], [5.573866, 2.965163, 14.172983], [5.580307, 2.958049, 22.232161], [1.160122, 1.541393, 23.83757], [1.212266, 1.541393, 31.916388], [1.26441, 1.541393, 39.995206], [4.009436, 1.119246, 24.533747], [4.06158, 1.119246, 32.612565], [4.113724, 1.119246, 40.691383], [3.978687, 1.138809, 0.351303], [1.576062, 4.365628, 23.83114], [1.628206, 4.365628, 31.909958], [1.68035, 4.365628, 39.988776], [4.425376, 3.943479, 24.527318], [4.47752, 3.943479, 32.606136], [4.529664, 3.943479, 40.684954], [4.394627, 3.963043, 0.344874], [0.4817, 0.064914, 26.16727], [0.533844, 0.064914, 34.246088], [0.585988, 0.064914, 42.324906], [2.36787, 2.826914, 26.237027], [2.420014, 2.826914, 34.315845], [2.472158, 2.826914, 42.394663], [1.273509, 1.603627, 28.573156], [1.325653, 1.603627, 36.651974], [1.377797, 1.603627, 44.730792], [3.948194, 1.18148, 27.876979], [4.000338, 1.18148, 35.955797], [4.052482, 1.18148, 44.034615], [1.689448, 4.303393, 28.566727], [1.741592, 4.303393, 36.645545], [1.793736, 4.303393, 44.724363], [4.364134, 3.881246, 27.87055], [4.416278, 3.881246, 35.949368], [4.468422, 3.881246, 44.028186], [5.103798, 5.41996, 22.197618], [5.155942, 5.41996, 30.276436], [5.208086, 5.41996, 38.355254], [5.26023, 5.41996, 46.434072], [3.269772, 2.65796, 30.206679], [3.321916, 2.65796, 38.285497], [3.37406, 2.65796, 46.364315], [5.554749, 5.504437, 24.182444], [5.606893, 5.504436, 32.261262], [5.659037, 5.504437, 40.34008], [2.792749, 2.742436, 24.182444], [2.844893, 2.742436, 32.261262], [2.897037, 2.742436, 40.34008], [2.762, 2.762, 0.0], [5.580821, 5.504436, 28.221853], [5.632965, 5.504436, 36.300671], [5.685109, 5.504437, 44.379489], [2.818821, 2.742436, 28.221853], [2.870965, 2.742436, 36.300671], [2.923109, 2.742436, 44.379489], [2.853258, 5.334534, 26.212616], [2.905402, 5.334534, 34.291434], [2.957546, 5.334534, 42.370252], [5.520312, 2.572534, 26.191681], [5.572456, 2.572534, 34.270499], [5.6246, 2.572534, 42.349317], [2.73224, 0.15034, 22.152272], [2.784384, 0.15034, 30.23109], [2.836528, 0.15034, 38.309908], [2.888672, 0.15034, 46.388726], [0.11733, 2.912339, 30.252025], [0.169474, 2.91234, 38.330843], [0.221618, 2.912339, 46.409661]]}, "structure_after_relaxing_A": {"symbols": ["O", "O", "O", "O", "O", "O", "O", "O", "O", "O", "O", "O", "O", "O", "O", "O", "O", "O", "O", "O", "O", "O", "O", "O", "O", "O", "O", "O", "O", "O", "O", "O", "O", "Al", "Al", "Al", "Sc", "Sc", "Sc", "Sc", "Sc", "Sc", "Sc", "Sc", "Bi", "Bi", "Bi", "Bi", "Bi", "Bi", "Bi", "Bi", "Bi", "Bi", "Bi", "O", "O", "O", "O", "O", "O", "O", "O", "O", "O", "O", "O", "O", "O", "O", "O", "O", "O", "O", "O", "O", "O", "O", "O", "O", "O", "O", "O", "O", "O", "O", "O", "O", "O", "O", "O", "O", "O", "O", "Ga", "Ga", "Ga", "Sc", "Sc", "Sc", "Sc", "Sc", "Sc", "Sc", "Ga", "Ga", "Ga", "La", "La", "La", "La", "La", "La", "La", "La", "La", "La", "La", "La", "La"], "cell": [[5.524, 0.0, 0.0], [0.0, 5.524, 0.0], [0.187181, -0.019563, 48.418898]], "positions": [[1.304582, 1.492167, 48.043198], [1.032216, 1.573348, 7.69623], [1.038829, 1.56796, 15.74963], [3.96174, 1.065538, 8.459744], [3.976018, 1.061569, 16.518291], [1.700644, 4.366336, 48.023725], [1.575143, 4.444234, 7.658613], [1.581037, 4.434088, 15.711213], [4.504667, 3.936424, 8.422126], [4.519671, 3.924293, 16.470977], [0.537838, 0.131583, 1.907891], [0.551708, 0.126413, 9.967662], [0.558571, 0.122612, 18.007948], [2.200784, 2.899526, 1.999554], [2.210723, 2.875594, 10.056849], [2.224064, 2.841558, 18.09973], [1.032343, 1.710345, 4.45317], [1.045991, 1.69836, 12.52587], [1.099732, 1.661441, 20.645945], [3.79036, 1.031944, 3.574159], [3.798025, 1.024572, 11.662477], [3.79646, 0.997428, 19.741256], [1.739458, 4.487029, 4.453557], [1.745299, 4.478087, 12.515057], [1.760765, 4.467954, 20.463242], [4.494845, 3.806233, 3.571829], [4.497332, 3.804299, 11.651665], [4.519355, 3.777037, 19.712958], [4.982491, 5.381497, 6.14493], [4.991616, 5.376245, 14.209872], [3.326251, 2.635513, 6.05622], [3.332601, 2.627065, 14.120685], [3.334929, 2.624967, 22.172956], [0.029478, -0.011645, -0.013112], [5.530441, 5.516886, 8.059178], [5.536904, 5.511627, 16.109876], [2.768441, 2.754886, 8.059178], [2.777156, 2.744131, 16.110708], [5.526861, 5.521665, 4.014414], [5.533662, 5.513329, 12.088767], [5.555691, 5.498587, 20.11794], [2.763979, 2.758559, 4.02075], [2.771662, 2.751329, 12.088767], [2.780395, 2.748034, 20.123124], [2.822778, 5.340844, 1.936149], [2.827979, 5.328184, 10.037167], [2.820871, 5.316803, 18.11489], [5.484208, 2.556012, 1.928504], [5.493458, 2.537496, 10.004551], [5.495217, 2.536249, 18.028455], [2.706883, 0.176724, 6.078396], [2.715345, 0.174475, 14.140367], [0.044312, 2.970645, 6.108108], [5.573866, 2.965163, 14.172983], [5.574916, 2.938737, 22.220017], [1.108107, 1.589137, 23.823278], [1.212266, 1.541393, 31.916388], [1.261806, 1.543338, 40.000808], [3.978021, 1.110068, 24.56869], [4.06158, 1.119246, 32.612565], [4.111666, 1.116872, 40.696932], [3.984329, 1.076418, 0.321393], [1.608202, 4.412739, 23.916411], [1.628206, 4.365628, 31.909958], [1.682658, 4.368603, 39.994169], [4.416934, 3.956065, 24.580233], [4.47752, 3.943479, 32.606136], [4.532473, 3.941126, 40.690115], [4.467578, 3.953125, 0.318175], [0.476209, 0.095642, 26.180518], [0.533844, 0.064914, 34.246088], [0.582735, 0.064527, 42.337253], [2.366898, 2.807743, 26.257851], [2.420014, 2.826914, 34.315845], [2.475269, 2.825031, 42.398888], [1.278572, 1.598997, 28.592789], [1.325653, 1.603627, 36.651974], [1.382512, 1.595494, 44.728012], [3.953298, 1.18838, 27.906756], [4.000338, 1.18148, 35.955797], [4.05615, 1.183173, 44.050974], [1.684668, 4.300774, 28.571061], [1.741592, 4.303393, 36.645545], [1.786031, 4.295684, 44.723562], [4.35982, 3.887569, 27.886644], [4.416278, 3.881246, 35.949368], [4.463421, 3.884863, 44.045759], [5.085795, 5.373362, 22.202566], [5.155633, 5.419359, 30.285486], [5.208086, 5.41996, 38.355254], [5.274174, 5.423901, 46.487014], [3.268773, 2.66464, 30.21545], [3.321916, 2.65796, 38.285497], [3.364576, 2.664303, 46.375044], [5.534479, 5.511057, 24.189823], [5.606893, 5.504436, 32.261262], [5.658494, 5.504282, 40.34643], [2.79683, 2.755895, 24.220185], [2.844893, 2.742436, 32.261262], [2.897674, 2.742851, 40.343398], [2.741504, 2.761284, -0.011589], [5.579312, 5.508494, 28.234925], [5.632965, 5.504436, 36.300671], [5.683972, 5.502491, 44.40167], [2.818643, 2.741627, 28.239934], [2.870965, 2.742436, 36.300671], [2.920941, 2.740848, 44.384602], [2.846075, 5.334328, 26.248024], [2.905402, 5.334534, 34.291434], [2.95453, 5.336836, 42.378561], [5.516356, 2.573474, 26.21246], [5.572456, 2.572534, 34.270499], [5.625441, 2.572213, 42.359286], [2.717829, 0.16825, 22.214054], [2.785165, 0.14976, 30.238995], [2.836528, 0.15034, 38.309908], [2.893397, 0.142893, 46.387673], [0.115238, 2.912955, 30.25853], [0.169474, 2.91234, 38.330843], [0.222804, 2.904871, 46.411487]]}}, "run_times": ["r²SCAN relaxation of a strained layer in the DFT code, 4 runs (20 atoms): 34 to 138 s each on 16 vCPUs (AMD EPYC, Intel Xeon).", "r²SCAN bands and permittivity of a strained layer in the DFT code, 2 runs (20 atoms): 68 to 383 s each on 16 vCPUs (AMD EPYC, Intel Xeon).", "r²SCAN, HSE06, dielectric-dependent hybrid and spin–orbit levels of a strained layer in the DFT code, 2 runs (20 atoms): 133 to 135 s each on 16 vCPUs (AMD EPYC).", "r²SCAN relaxation of the superlattice (120 atoms): 276 s on 16 vCPUs (AMD EPYC)."]}